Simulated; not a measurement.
{"formula": "Cs2RbOCl", "space_group": "Cmcm", "property": "refractive index and optical absorption", "method": {"name": "r²SCAN+rVV10 by independent particles, moved to HSE06's gap, without excitons, local fields, phonons or spin–orbit coupling", "program": "dft", "known_error": "In our tests on 54 crystals with direct gaps over 1.2 eV, it missed the refractive index measured below the gap by 3% on average, while Abbe numbers were about a quarter too high, and absorption near the edge was often only half the measured."}, "notes": ["The onsets share the error of HSE06's gap. In our tests on 150 semiconductors to which it gave 1 to 4 eV, HSE06 missed the measured gap by 0.3 eV on average, and was up to about 1 eV too narrow in ionic ones.", "The remaining notes are on the crystal's structure and ground state.", "The gap in r²SCAN+rVV10 is typically 20 to 30% too narrow, by our tests."], "structure": {"cell": {"a": 4.241, "b": 14.531, "c": 10.546}, "sites": [["Cs", "8f", 0, 0.371, 0.0482], ["Rb", "4c", 0, 0.0642, 0.25], ["O", "4a", 0, 0, 0], ["Cl", "4c", 0, 0.734, 0.25]], "relaxed_in": "r²SCAN+rVV10", "starting_structure": "a calculated one from the Alexandria database"}, "values": {"refractive_index_at_long_wavelengths": 1.74, "electronic_permittivity": 3.02, "refractive_index_at_589_nm": 1.79, "refractive_index_at_589_nm_by_polarisation": {"along a": 1.82, "along b": 1.81, "along c": 1.75}, "birefringence_at_long_wavelengths": 0.066, "birefringence_at_589_nm": 0.075, "abbe_number": null, "onset_of_direct_absorption_at_1_per_μm_eV": 2.82, "onset_above_band_gap_eV": 0.37, "onset_of_direct_absorption_at_10_per_μm_eV": 4.06, "direct_absorption_at_589_nm_per_μm": 0, "efficiency_of_an_ideal_solar_cell_0.5_μm_thick_by_direct_absorption_percent": 6.8}, "ground_state": {"method": "r²SCAN+rVV10", "program": "dft", "energy_above_hull_meV_per_atom": 25, "magnetic_order": "none"}, "notes_on_the_results": {"notes": ["Every transition is moved up by 0.87 eV, which makes the least direct gap 2.53 eV, as in HSE06. The band gap in HSE06 is 2.45 eV, and without phonons nothing is absorbed between the two.", "The transition across r²SCAN+rVV10's least direct gap, at Γ, is weak: its Kane energy 2|p|²/m is 0.12 eV, as a mean over polarisations (0.00 along a, 0.00 along b and 0.35 along c). The first transition at that point whose mean Kane energy is 1 eV or more lies 2.71 eV higher.", "Some polarisation reaches 1 per μm at 2.66 eV, and at 2.95 eV all of them do, a spread of 0.29 eV. By axis, it is first reached at 2.77 eV along a, 2.95 eV along b and 2.66 eV along c.", "Up to 10 eV, the mean ε₂, smoothed by 0.1 eV, has peaks of 1.8 at 5.3 eV and 2.5 at 8.2 eV.", "The mean index rises by 0.0608 from 656 to 486 nm, for an Abbe number of 13.0, which doesn't count, since the crystal absorbs at or near those wavelengths.", "Sunlight (AM1.5G) offers 6.8 mA/cm² above the band gap of 2.45 eV, of which a film 500 nm thick on a mirror, with no reflection at its front, absorbs 3.5 by direct transitions. With only the radiative loss of a perfect absorber with that gap, a film's efficiency would be 6.8%."]}, "run_times": {"this_property": ["HSE06 single point (10 atoms, 48 k-points): 16 s on 16 vCPUs (Intel Xeon).", "r²SCAN+rVV10 single point with independent-particle optics (10 atoms, 81 k-points, 97 bands, k·p interpolation between the k-points): 23 s on 4 vCPUs (AMD EPYC).", "r²SCAN+rVV10 single point with independent-particle optics (10 atoms, 81 k-points, 1 k-point for the optics, 20 empty bands): 14 s on 4 vCPUs (AMD EPYC).", "Together these used 6.7 vCPU-minutes."]}}